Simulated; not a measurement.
{"formula": "Na6AgBr8", "space_group": "Fm-3m", "property": "magnetic ordering temperature, exchange couplings and magnons", "method": {"name": "r²SCAN linear response, with a classical Monte Carlo", "program": "The DFT code and UppASD 6.0.2"}, "notes": ["These values belong to the calculated collinear order, which may well not be the real one, and another order would have others.", "The spins are turned slightly, with all the electrons free to relax, and the energy is mapped on E = −Σ J e·e over pairs of unit vectors, so a positive J favours parallel spins.", "The Curie–Weiss temperature is much rougher than an ordering temperature, and can have the wrong sign where couplings compete.", "A coupling's neighbours are the number of such pairs that an atom of its first site has, on average.", "An element's sites are numbered as they come in the structure.", "The remaining notes are on the crystal's structure and ground state.", "Without a U, r²SCAN+rVV10 can turn an insulating oxide or halide with moments into a metal.", "r²SCAN+rVV10 can give a metal moments that are too large, or that the real one lacks, and can choose the wrong order."], "caution": "Some of these results are doubtful; see the notes after them.", "structure": {"cell": {"a": 11.696}, "sites": [["Na", "24d", 0, 0.25, 0.25], ["Ag", "4a", 0, 0, 0], ["Br", "8c", 0.25, 0.25, 0.25], ["Br", "24e", 0.2378, 0, 0]], "relaxed_in": "r²SCAN+rVV10", "starting_structure": "a calculated one from the Alexandria database"}, "values": {"curie_temperature_K": 72, "mean_field_temperature_K": 94, "curie_weiss_temperature_K": 94, "model_keeps_the_order": true, "magnon_bandwidth_meV": 71, "mean_spins_with_what_they_induce_μB": {"Ag": 1.0}, "chief_couplings": [{"pair": "Ag–Ag", "distance_Å": 8.27, "neighbours": 12, "J_meV": 2.26}, {"pair": "Ag–Ag", "distance_Å": 11.7, "neighbours": 6, "J_meV": -0.38}, {"pair": "Ag–Ag", "distance_Å": 14.32, "neighbours": 24, "J_meV": -0.02}]}, "ground_state": {"method": "r²SCAN+rVV10", "program": "dft", "energy_above_hull_meV_per_atom": 24, "magnetic_order": "ferromagnetic"}, "notes_on_the_results": {"notes": ["An oxide or a halide without a gap is often a false metal, whose couplings can be far from the real crystal's.", "In this calculation it is a metal. The moment on Br2 (0.12 μB) counts as induced, and not as a spin. Induced moments are by Hirshfeld's partitioning. Divalent silver is like divalent copper, for which KCuF₃ came out over four times too warm, and it has hardly been tested here.", "All of one atom's couplings add up to: Ag +24.2 meV. The model fades them out between 12 and 24 Å, and each sum is of the faded ones, though the chief couplings are given whole.", "In the model this order is stable against every small turn, so no spiral, canting or other order lies lower.", "Moments this small change their size as they turn, which the model leaves out, so the temperatures may be wrong by a factor of two or more.", "The magnons are from linear spin-wave theory without anisotropy, and the stiffness D of ħω = Dq² is 462 meV Å². That is an exchange stiffness A of 0.46 pJ/m. But the long waves depend too much on distant couplings for that to be given as a value. The higher magnons would be broadened by the electrons' spin flips. The model holds these small moments at a fixed size, so its magnons may be far off.", "The response is on a k-mesh of 216 points, with a smearing of 0.1 eV.", "A metal's distant couplings converge slowly. In our test on 142 metals of up to 16 atoms, by the force theorem, a k-mesh 1.5 times as fine, with the couplings faded out by 36 Å, changed the mean-field temperature by a median 1%. It changed those stiffnesses and magnon speeds that we would give as values by a median 3%, and one in ten by over 14%, and it reversed the order's stability against small turns in 9 of the metals.", "The remaining notes are on the crystal's structure and ground state.", "The Ag ions lie on a symmetry axis and, by a rough count from the net moment, may have their d level partly filled. Uniform strains that split it led to no clearly lower state, but no run started from a Jahn–Teller distortion that alternates from ion to ion. So r²SCAN+rVV10 could have missed a gap that needs such a distortion, or an order of the orbitals or charges.", "The ground state's Fermi level lies about 0.2 eV below a gap of about 3.7 eV, with 1 hole between them for every 15 atoms."]}, "run_times": {"this_property": ["r²SCAN single point (15 atoms, 4×4×4 k-mesh, spin-polarised, light settings): 15 s on 4 vCPUs (Intel Xeon).", "r²SCAN single point with exchange couplings (15 atoms, 6×6×6 k-mesh, spin-polarised): 2.8 min on 8 vCPUs (Intel Xeon).", "UppASD, classical Heisenberg Monte Carlo temperature scan with the model's ground state and spin waves (1 spin and 70 couplings per cell, supercells of some thousands of spins): 1.7 min on 2 vCPUs (AMD EPYC).", "Together these used 26 vCPU-minutes."]}}